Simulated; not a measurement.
{"formula": "LaMn3Cr4O12", "space_group": "Im-3", "property": "Bader charges", "method": {"name": "r²SCAN+U (U = 1.7 eV on Mn and 1 eV on Cr), with Bader's analysis of the density", "program": "our DFT code", "known_error": "In our tests on over 100 crystals, our DFT code's and VASP's mean charges of an element differed by 0.01 e in the median, and by about 0.3 e at most, in perchlorates, where our DFT code's match a calculation with all the electrons."}, "notes": ["A Bader charge is not an oxidation state: in a salt it's usually smaller, and in an alloy it also counts how the atoms share the space.", "Our own script averages the atoms' charges, and gives any maximum of the density on a bond between two like atoms of a non-metal or metalloid to those atoms.", "The remaining notes are on the crystal's structure and ground state.", "In our tests on oxides, the gap in r²SCAN with a U missed measured ones by 0.5 eV on average, and was about as often too wide as too narrow.", "r²SCAN+U can choose the wrong magnetic order, or give one to a crystal that really has none."], "values": {"mean_charges_e": {"La": 2.14, "Mn": 1.81, "Cr": 1.88, "O": -1.26}, "mean_basin_volumes_Å3": {"La": 15.9, "Mn": 8.8, "Cr": 7.4, "O": 10.9}}, "structure": {"cell": {"a": 7.409}, "sites": [["La", "2a", 0, 0, 0], ["Mn", "6b", 0, 0.5, 0.5], ["Cr", "8c", 0.25, 0.25, 0.25], ["O", "24g", 0, 0.1772, 0.3098]], "relaxed_in": "r²SCAN+U (U = 1.7 eV on Mn and 1 eV on Cr)", "starting_structure": "a calculated one from the Materials Project"}, "ground_state": {"method": "r²SCAN+U", "program": "our DFT code", "energy_above_hull_meV_per_atom": 0, "magnetic_order": "antiferromagnetic"}, "run_times": {"this_property": ["Our DFT code, r²SCAN+U single point with Bader charges (40 atoms, 108 k-points, spin-polarised): 49 s on 16 vCPUs (AMD EPYC)."]}}